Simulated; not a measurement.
{"formula": "CdMnIn4S8", "space_group": "P-4", "property": "effective masses", "method": {"name": "r²SCAN+rVV10 without spin–orbit coupling or phonons, as the bare bands' conductivity masses, averaged over each edge's carriers at 300 K", "program": "The DFT code and BoltzTraP2 26.3.1", "known_error": "We have no test on magnets or on bands as narrow as its holes', whose masses depend strongly on the functional, and whose real carriers often hop as small polarons."}, "notes": ["A carrier's mass is the harmonic mean over directions.", "The distance to the next band is the least at one k-point, among the states within 0.1 eV of the edge.", "The masses are averaged over magnetic domains.", "Spin–orbit coupling on its heavy atoms can change the masses markedly.", "The moments are held in their order, which a real crystal may have lost at 300 K. Another order, even of nearly the same energy, can halve or double a heavy mass.", "The remaining notes are on the crystal's structure and ground state.", "Without a U, the gap in r²SCAN+rVV10 of a compound with moments on an open d shell can be several times too narrow.", "r²SCAN+rVV10 can choose the wrong magnetic order, or give one to a crystal that really has none."], "values": {"electron_mass_mₑ": 0.26, "electron_masses_by_direction_mₑ": {"in the ab plane": 0.25, "along c": 0.27}, "electron_density_of_states_mass_mₑ": 0.25, "effective_density_of_conduction_states_at_300_K_per_cm3": 3.1e+18, "distance_to_the_next_conduction_band_of_its_spin_eV": 0.81, "hole_mass_mₑ": 4.2, "hole_masses_by_direction_mₑ": {"in the ab plane": 3.8, "along c": 5.3}, "hole_density_of_states_mass_mₑ": 6.0, "effective_density_of_valence_states_at_300_K_per_cm3": 3.7e+20, "distance_to_the_next_valence_band_of_its_spin_eV": 0.0}, "structure": {"cell": {"a": 5.612, "c": 11.108}, "sites": [["Cd", "1a", 0, 0, 0], ["Mn", "1d", 0.5, 0.5, 0.5], ["In", "1b", 0, 0, 0.5], ["In", "1c", 0.5, 0.5, 0], ["In", "2g", 0, 0.5, 0.252], ["S", "4h", 0.238, 0.2713, 0.8634], ["S", "4h", 0.2411, 0.7328, 0.6286]], "relaxed_in": "r²SCAN+rVV10", "starting_structure": "a calculated one, made by putting other elements into a structure from the Materials Project or the Crystallography Open Database and relaxing it with the learned potential PET-OMat"}, "ground_state": {"method": "r²SCAN+rVV10", "program": "dft", "energy_above_hull_meV_per_atom": 60, "magnetic_order": "antiferromagnetic"}, "notes_on_the_results": {"notes": ["The magnetic cell is twice as large as the crystal's primitive cell. That folds the bands, so the next band can be the same one, brought from another wavevector."]}, "run_times": {"this_property": ["r²SCAN+rVV10 single point with band energies, 7 runs (28 atoms, 64 k-points, spin-polarised): from 29 s (bands at 1 k-point) to 8.8 min (bands at 320 k-points) on 16 vCPUs, summing to 36 min.", "BoltzTraP2, band interpolation and Boltzmann transport (28 atoms, 10 bands, 619 irreducible k-points): 17 s on 4 vCPUs (AMD EPYC).", "Together these used 9.7 vCPU-hours."]}}